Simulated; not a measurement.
{"formula": "AgGaP2Se6", "space_group": "Pbca", "property": "effective masses", "method": {"name": "r²SCAN+rVV10 without spin–orbit coupling or phonons, as the bare bands' conductivity masses, averaged over each edge's carriers at 300 K", "program": "The DFT code and BoltzTraP2 26.3.1", "known_error": "In our tests against HSE06 with spin–orbit coupling, r²SCAN's mean masses were 8% off for the electrons of 12 semiconductors and 13% off for the holes of nine, which were mostly too light."}, "notes": ["The layers lie in the ab plane.", "A carrier's mass is the harmonic mean over directions.", "The distance to the next band is the least at one k-point, among the states within 0.1 eV of the edge.", "The remaining notes are on the crystal's structure and ground state.", "r²SCAN+rVV10 puts Cu's and Ag's filled d levels too high, so such a compound's gap is typically 0.6 to 1.1 eV too narrow, and can close."], "structure": {"cell": {"a": 7.482, "b": 12.144, "c": 22.594}, "sites": [["Ag", "8c", 0.1395, 0.0907, 0.0129], ["Ga", "8c", 0.23, 0.633, 0.8416], ["P", "8c", 0.0414, 0.6014, 0.3436], ["P", "8c", 0.2384, 0.133, 0.4123], ["Se", "8c", 0.0308, 0.2333, 0.6917], ["Se", "8c", 0.0386, 0.2352, 0.366], ["Se", "8c", 0.1272, 0.535, 0.9309], ["Se", "8c", 0.1579, 0.7009, 0.4937], ["Se", "8c", 0.1788, 0.0127, 0.1192], ["Se", "8c", 0.1851, 0.5086, 0.2729]], "relaxed_in": "r²SCAN+rVV10", "starting_structure": "a measured one from the Crystallography Open Database"}, "values": {"electron_mass_mₑ": 1.4, "electron_masses_by_direction_mₑ": {"along b": 0.9, "along c": 1.6, "along a": 2.3}, "electron_mass_within_layers_mₑ": 1.3, "electron_density_of_states_mass_mₑ": 1.7, "effective_density_of_conduction_states_at_300_K_per_cm3": 5.7e+19, "conduction_bottom_at": "Γ", "distance_to_the_next_conduction_band_eV": 0.0, "hole_mass_mₑ": 2.4, "hole_masses_by_direction_mₑ": {"along b": 1.5, "along a": 1.8, "along c": 30}, "hole_mass_within_layers_mₑ": 1.6, "hole_density_of_states_mass_mₑ": 2.7, "effective_density_of_valence_states_at_300_K_per_cm3": 1.1e+20, "valence_top_at": "Γ", "distance_to_the_next_valence_band_eV": 0.0}, "ground_state": {"method": "r²SCAN+rVV10", "program": "dft", "energy_above_hull_meV_per_atom": 0, "magnetic_order": "none"}, "run_times": {"this_property": ["r²SCAN+rVV10 single point with band energies, 8 runs (80 atoms, 6 k-points): from 49 s (bands at 12 k-points) to 9.4 min (bands at 247 k-points) on 16 vCPUs, summing to 55 min.", "BoltzTraP2, band interpolation and Boltzmann transport (80 atoms, 22 bands, 472 irreducible k-points): 5 s on 4 vCPUs (AMD EPYC).", "Together these used 15 vCPU-hours."]}}